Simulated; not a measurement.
{"material": "amorphous Ti₀.₈Zr₀.₂O₂ on GaAs", "family": "amorphous insulators on silicon, germanium and other cubic channels", "design": {"channel": "GaAs", "host": "Ti", "guest": "Zr", "share": 0.2, "nitrogen": 0}, "what": "one cell of amorphous Ti₀.₈Zr₀.₂O₂", "formula": "Ti28Zr7O70", "method": "Quenched from the melt with the learned potential PET-MAD, which also gave the vibrations, and relaxed with its cell in r²SCAN (our DFT code). The gap with vibrations is from one snapshot, so its difference from the gap at rest is noisy. A gap is at Γ. It passes over one filled level for every 20 anions, and up to as many empty ones that are spread over fewer than ten atoms. The number of empty levels that are passed over is 2 in r²SCAN, 0 in HSE06, and in dielectric-dependent PBE0 0 at rest and 1 in the snapshot. So those four gaps may not all end on the same level. With no empty level passed over in each, and the same filled ones, the gaps would be 3.18, 4.38, 4.68 and 4.45 eV. Our DFT code is version 0.2.0, and VASP is version 6.6.1, in our patched build r10. PET-MAD gives forces in two ways, as the gradient of its energy and by a quicker direct prediction, which needn't agree with it. This cell was quenched with the gradient, and the glasses in the method's own check against measurements with the direct forces. The optical permittivity is from r²SCAN in VASP.", "check_against_measurements": {"summary": "This method failed its check, against internal photoemission from one group on 12 channels and photoemission from seven groups on silicon. Between channels, a change in the insulator's conduction edge over the channel's valence edge was 0.68 eV off (root mean square), where 0.5 was allowed and predicting no change gives 0.70. A change of insulator was 0.69 eV off for electrons, against 0.64, and 0.87 for holes, against 0.92. Without silica, both were about twice as far off as predicting no change. Against internal photoemission, the conduction edges of insulators other than silica lay 0.5 eV too low on silicon, on average, and 0.5 eV too high on germanium. Barriers for holes were 0.7 eV too high on average, and Al₂O₃'s and HfO₂'s on silicon 0.9 to 2.3 eV too high. Nine of the alloy channels weren't compared, SiGe among them. The channel's gap, which the barrier for electrons subtracts, is unchecked, as are the density, the permittivity and the bonds.", "properties": {}}, "caveats": ["By our own rule, a cell is partly crystallised if its cations' strongest Bragg peak is over half a perfect crystal's. Glassy ones have 0.15 to 0.4 of it, and some lie between.", "The hybrid's gaps of these glasses can miss those of real films by about 2 eV either way. Silica's is 9.9 eV against a measured 8.9 (Afanas'ev and Stesmans, 2000)."], "quench_ps": 13.8, "partly_crystallised": false, "density_g_cm3": 3.941, "optical_permittivity_zz": 4.948, "gap_ev": {"r2scan": 3.306, "hse06": 4.376, "dielectric_dependent_pbe0": 4.683, "dielectric_dependent_pbe0_with_vibrations": 4.655}, "cations": {"Ti": {"anions_around": 5.571, "median_bond_angstrom": 1.93}, "Zr": {"anions_around": 7.0, "median_bond_angstrom": 2.159}}, "largest_force_left_ev_angstrom": 0.039, "structure_from_learned_potential": {"lattice_angstrom": [[10.923, 0.0, 0.0], [0.0, 10.923, 0.0], [0.0, 0.0, 10.923]], "sites_fractional": [["O", 0.4178, 0.6173, 0.9447], ["Ti", 0.8119, 0.4435, 0.4221], ["Ti", 0.0405, 0.4674, 0.2794], ["O", 0.9238, 0.5427, 0.9711], ["Ti", 0.0442, 0.6873, 0.5078], ["Ti", 0.2346, 0.0417, 0.8917], ["O", 0.5686, 0.2686, 0.1119], ["O", 0.8808, 0.0311, 0.6706], ["O", 0.213, 0.8672, 0.9004], ["O", 0.707, 0.0023, 0.9942], ["O", 0.1018, 0.3077, 0.3245], ["O", 0.9992, 0.741, 0.8515], ["O", 0.9118, 0.0668, 0.9215], ["Zr", 0.988, 0.1711, 0.773], ["O", 0.7205, 0.135, 0.2043], ["Zr", 0.3523, 0.7868, 0.9931], ["Ti", 0.1766, 0.7261, 0.2253], ["Ti", 0.7379, 0.3135, 0.1728], ["Ti", 0.915, 0.7906, 0.2412], ["Ti", 0.2924, 0.0131, 0.1695], ["O", 0.6715, 0.3364, 0.3662], ["O", 0.5696, 0.702, 0.6442], ["O", 0.207, 0.6638, 0.0612], ["O", 0.0137, 0.6263, 0.1907], ["O", 0.705, 0.842, 0.7664], ["Ti", 0.8544, 0.6599, 0.8795], ["Ti", 0.5591, 0.5868, 0.5155], ["O", 0.3835, 0.9935, 0.006], ["O", 0.7083, 0.5753, 0.4263], ["Zr", 0.5523, 0.0823, 0.0646], ["O", 0.4099, 0.3215, 0.3487], ["O", 0.8035, 0.2214, 0.7774], ["O", 0.5541, 0.6858, 0.1309], ["O", 0.6377, 0.3933, 0.7701], ["O", 0.9647, 0.5421, 0.4203], ["Ti", 0.8137, 0.3984, 0.7307], ["O", 0.9805, 0.3675, 0.7716], ["Ti", 0.4346, 0.0705, 0.628], ["Ti", 0.628, 0.5982, 0.2466], ["O", 0.8233, 0.3702, 0.5668], ["O", 0.4908, 0.6097, 0.3621], ["O", 0.418, 0.785, 0.7972], ["O", 0.353, 0.0727, 0.7701], ["Ti", 0.8525, 0.0858, 0.0784], ["Ti", 0.6916, 0.017, 0.336], ["O", 0.1641, 0.7261, 0.4055], ["O", 0.4477, 0.8966, 0.5683], ["O", 0.4501, 0.3758, 0.9408], ["O", 0.8226, 0.5647, 0.7398], ["Ti", 0.5273, 0.5215, 0.0108], ["O", 0.0693, 0.0353, 0.4881], ["O", 0.5782, 0.1115, 0.4165], ["O", 0.6104, 0.0263, 0.6659], ["O", 0.874, 0.3907, 0.2697], ["O", 0.9286, 0.8048, 0.4026], ["Ti", 0.2697, 0.3475, 0.9168], ["O", 0.1795, 0.0728, 0.0593], ["Ti", 0.6213, 0.8704, 0.6027], ["Ti", 0.1219, 0.2192, 0.1719], ["O", 0.6857, 0.8748, 0.4578], ["O", 0.7961, 0.7694, 0.9944], ["O", 0.0882, 0.2361, 0.6228], ["Ti", 0.5856, 0.7383, 0.837], ["O", 0.1042, 0.0134, 0.7749], ["O", 0.9892, 0.815, 0.6162], ["O", 0.2752, 0.2921, 0.0893], ["O", 0.3115, 0.8388, 0.1806], ["O", 0.8325, 0.9259, 0.1825], ["O", 0.8338, 0.0512, 0.4108], ["O", 0.7542, 0.7119, 0.2291], ["Ti", 0.3707, 0.7605, 0.6391], ["Zr", 0.1728, 0.1879, 0.4625], ["Ti", 0.5432, 0.2713, 0.4521], ["O", 0.6514, 0.6018, 0.9061], ["O", 0.1695, 0.4766, 0.8902], ["O", 0.5746, 0.1589, 0.8759], ["O", 0.551, 0.8326, 0.9716], ["O", 0.214, 0.7894, 0.6629], ["O", 0.4189, 0.1194, 0.1967], ["O", 0.8136, 0.2591, 0.0433], ["O", 0.5929, 0.9398, 0.1985], ["O", 0.071, 0.403, 0.1149], ["O", 0.1629, 0.2159, 0.8784], ["Ti", 0.514, 0.297, 0.7898], ["Ti", 0.4201, 0.3138, 0.1748], ["Ti", 0.0772, 0.5459, 0.0274], ["Zr", 0.3325, 0.4915, 0.414], ["O", 0.2059, 0.533, 0.2907], ["O", 0.3248, 0.3499, 0.7565], ["O", 0.5112, 0.2282, 0.6259], ["O", 0.0989, 0.5703, 0.617], ["O", 0.4431, 0.4763, 0.1623], ["O", 0.5159, 0.4339, 0.5317], ["Ti", 0.9305, 0.9633, 0.5181], ["Ti", 0.0884, 0.8439, 0.7592], ["O", 0.2356, 0.3782, 0.5168], ["O", 0.0725, 0.8477, 0.201], ["Ti", 0.6795, 0.8217, 0.1016], ["O", 0.2021, 0.1095, 0.2818], ["Zr", 0.7336, 0.0514, 0.8097], ["Zr", 0.1477, 0.41, 0.6835], ["O", 0.6769, 0.4777, 0.1389], ["O", 0.3308, 0.1179, 0.5106], ["O", 0.9805, 0.144, 0.1678], ["O", 0.3693, 0.6138, 0.5553]]}, "structure_after_r2scan": {"lattice_angstrom": [[11.21, -0.365, 0.148], [-0.365, 10.693, -0.058], [0.148, -0.058, 10.907]], "sites_fractional": [["O", 0.3715, 0.5832, 0.0016], ["Ti", 0.8084, 0.4435, 0.4215], ["Ti", 0.0402, 0.4679, 0.2836], ["O", 0.9158, 0.548, 0.9794], ["Ti", 0.0483, 0.6865, 0.5122], ["Ti", 0.2339, 0.0496, 0.892], ["O", 0.5699, 0.235, 0.1249], ["O", 0.892, 0.0367, 0.6715], ["O", 0.2145, 0.8676, 0.8827], ["O", 0.7077, 0.9992, 0.9977], ["O", 0.1044, 0.3161, 0.3264], ["O", 0.998, 0.757, 0.8553], ["O", 0.9115, 0.0704, 0.9169], ["Zr", 0.9951, 0.1765, 0.7728], ["O", 0.7467, 0.1327, 0.2258], ["Zr", 0.3361, 0.7765, 0.9813], ["Ti", 0.1807, 0.7258, 0.234], ["Ti", 0.7344, 0.3018, 0.1756], ["Ti", 0.9361, 0.7984, 0.2375], ["Ti", 0.2602, 0.9958, 0.1692], ["O", 0.6686, 0.3353, 0.3693], ["O", 0.5674, 0.7074, 0.6468], ["O", 0.179, 0.6823, 0.0515], ["O", 0.0147, 0.6366, 0.2043], ["O", 0.7009, 0.8597, 0.7533], ["Ti", 0.8628, 0.6596, 0.875], ["Ti", 0.5631, 0.6052, 0.504], ["O", 0.3634, 0.9823, 0.0008], ["O", 0.714, 0.5795, 0.4212], ["Zr", 0.5343, 0.0451, 0.0555], ["O", 0.399, 0.2911, 0.3568], ["O", 0.8142, 0.2233, 0.7785], ["O", 0.5721, 0.6755, 0.1234], ["O", 0.6526, 0.3771, 0.7821], ["O", 0.9662, 0.5407, 0.4266], ["Ti", 0.8226, 0.3924, 0.729], ["O", 0.9876, 0.3746, 0.7583], ["Ti", 0.4334, 0.0769, 0.6343], ["Ti", 0.6483, 0.5979, 0.2424], ["O", 0.8171, 0.3676, 0.5657], ["O", 0.5083, 0.6273, 0.3498], ["O", 0.4099, 0.7362, 0.8086], ["O", 0.3618, 0.0995, 0.7837], ["Ti", 0.8553, 0.0888, 0.0764], ["Ti", 0.6801, 0.0163, 0.3466], ["O", 0.1608, 0.7429, 0.4062], ["O", 0.445, 0.8992, 0.5947], ["O", 0.4552, 0.3589, 0.9551], ["O", 0.8234, 0.5688, 0.7423], ["Ti", 0.5075, 0.5219, 0.03], ["O", 0.0643, 0.0533, 0.4757], ["O", 0.5676, 0.1075, 0.423], ["O", 0.6171, 0.0445, 0.6605], ["O", 0.8751, 0.3915, 0.2707], ["O", 0.9276, 0.8116, 0.3974], ["Ti", 0.2746, 0.3681, 0.9216], ["O", 0.1715, 0.0698, 0.0549], ["Ti", 0.6151, 0.8834, 0.6011], ["Ti", 0.127, 0.2273, 0.1714], ["O", 0.6524, 0.8587, 0.4453], ["O", 0.746, 0.7514, 0.9481], ["O", 0.1104, 0.2397, 0.6265], ["Ti", 0.5887, 0.7412, 0.84], ["O", 0.1112, 0.0218, 0.7721], ["O", 0.9957, 0.8187, 0.6129], ["O", 0.2798, 0.2911, 0.0933], ["O", 0.3165, 0.8259, 0.1789], ["O", 0.853, 0.9165, 0.1467], ["O", 0.8172, 0.0345, 0.4298], ["O", 0.7736, 0.7142, 0.209], ["Ti", 0.3686, 0.7479, 0.6442], ["Zr", 0.1917, 0.2, 0.4603], ["Ti", 0.5366, 0.2732, 0.4568], ["O", 0.5882, 0.5836, 0.8898], ["O", 0.1626, 0.4858, 0.8874], ["O", 0.5796, 0.1448, 0.8834], ["O", 0.5354, 0.8408, 0.973], ["O", 0.2203, 0.7941, 0.6554], ["O", 0.4047, 0.0908, 0.1926], ["O", 0.8092, 0.2586, 0.042], ["O", 0.6037, 0.9323, 0.1985], ["O", 0.0759, 0.4088, 0.1166], ["O", 0.1676, 0.2298, 0.8828], ["Ti", 0.5231, 0.2866, 0.8072], ["Ti", 0.422, 0.2795, 0.1799], ["Ti", 0.0712, 0.5471, 0.0189], ["Zr", 0.3545, 0.4911, 0.3795], ["O", 0.2114, 0.548, 0.2883], ["O", 0.331, 0.3806, 0.7654], ["O", 0.509, 0.2412, 0.6298], ["O", 0.1057, 0.5773, 0.6182], ["O", 0.4435, 0.4526, 0.1991], ["O", 0.5127, 0.4458, 0.5122], ["Ti", 0.9346, 0.9666, 0.5179], ["Ti", 0.0969, 0.8506, 0.7523], ["O", 0.2489, 0.3924, 0.5085], ["O", 0.0963, 0.8701, 0.2111], ["Ti", 0.6946, 0.8264, 0.0964], ["O", 0.2003, 0.118, 0.2787], ["Zr", 0.7366, 0.0502, 0.8102], ["Zr", 0.1644, 0.4186, 0.6806], ["O", 0.6733, 0.4655, 0.144], ["O", 0.325, 0.1069, 0.5258], ["O", 0.9844, 0.1533, 0.1576], ["O", 0.3745, 0.6251, 0.5296]]}, "run_times": ["r²SCAN and HSE06 on the channel's crystal in our DFT code (8 atoms): 46 s on 16 vCPUs (Intel Xeon).", "melt and quench of the insulator on the channel with PET-MAD, 10 runs (235 atoms): 598 to 2,184 s each on 16 vCPUs (AMD EPYC, Intel Xeon).", "r²SCAN relaxation of the stack in our DFT code, 10 runs (235 atoms): 234 to 492 s each on 16 vCPUs (AMD EPYC, Intel Xeon).", "melt, quench and vibrations of the glass with PET-MAD, on its energy's gradient, 6 runs (105 atoms): 2,030 to 4,147 s each on 4 vCPUs (AMD EPYC, Intel Xeon).", "r²SCAN relaxation of the glass in our DFT code, 6 runs (105 atoms): 152 to 513 s each on 16 vCPUs (AMD EPYC, Intel Xeon).", "levels of the glass in our DFT code, once with HSE06 and twice with dielectric-dependent PBE0, 6 runs (105 atoms): 256 to 334 s each on 16 vCPUs (AMD EPYC)."]}